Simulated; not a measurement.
{"formula": "NaLi2AgS2", "space_group": "Ibam", "property": "orbital make-up of the electronic states", "method": {"name": "r²SCAN, with Löwdin's projections of the states", "program": "our DFT code", "known_error": "In our tests on 61 crystals, our DFT code and VASP agreed within 0.05 eV on a centre and 1 point on a share nine times in ten, but another choice of orbitals often changes a share by 10 to 60% of itself, and typically moves a centre by 0.1 eV, or by 0.3 for an early metal's d and 0.7 for a metal's p."}, "notes": ["Our DFT code projects the states on free atoms' orbitals, made orthogonal by Löwdin's method, and our own script averages over energy, so counts and shares are approximate.", "A shell's centre is the mean energy of the middle 80% of its filled states, over all its element's atoms, and its marks are the means around their 10% and 90% points. Its count includes its share of the bonds, so a formally empty shell has one too.", "Energies are from the valence-band top, and states are counted down to −12 eV, or −17 for S 3p. A shell may have gaps between its marks, so its centre is a mean and needn't be a level. Weight in a distant band can pull a mark far out, and the centre too.", "The shares of the highest filled and the lowest empty state are means over any states that are degenerate with them. Those within 0.3 eV can differ, since a flatter band nearby can outweigh that state.", "The remaining notes are on the crystal's structure and ground state.", "r²SCAN puts Cu's and Ag's filled d levels too high, so such a compound's gap is typically 0.6 to 1.1 eV too narrow, and can close."], "caution": "Some of these results are doubtful; see the notes after them.", "values": {"filled_shells": {"Ag 4d": {"electrons_per_atom": 9.8, "centre_eV": -3.43, "lower_mark_eV": -4.3, "upper_mark_eV": -1.8}, "S 3p": {"electrons_per_atom": 5.3, "centre_eV": -1.74, "lower_mark_eV": -3.8, "upper_mark_eV": -0.6}}, "shares_within_0.3_eV_of_the_valence_band_top_percent": {"S 3p": 58, "Ag 4d": 28, "the rest": 13}, "shares_within_0.3_eV_of_the_conduction_band_bottom_percent": {"S 3p": 11, "Ag 4d": 4, "the rest": 85}, "shares_of_the_highest_filled_state_percent": {"S 3p": 57, "Ag 4d": 31, "the rest": 12}, "shares_of_the_lowest_empty_state_percent": {"S 3p": 10, "Ag 4d": 6, "the rest": 83}}, "structure": {"cell": {"a": 5.924, "b": 12.146, "c": 6.311}, "sites": [["Na", "4a", 0, 0, 0.25], ["Li", "8g", 0, 0.2611, 0.25], ["Ag", "4d", 0.5, 0, 0], ["S", "8j", 0.2373, 0.1484, 0]], "relaxed_in": "r²SCAN", "starting_structure": "a calculated one, made by putting other elements into a structure from the Materials Project or the Crystallography Open Database and relaxing it with the learned potential PET-OMat"}, "ground_state": {"method": "r²SCAN", "program": "our DFT code", "energy_above_hull_meV_per_atom": 10, "magnetic_order": "none"}, "notes_on_the_results": {"notes": ["The rest of the states lies in shells that aren't named, such as most elements' outer s, or in no orbital, as between the atoms. At the conduction-band bottom it is so large that the named shells are a poor description. Most metals' empty p shells aren't projected on, so their neighbours' counts and shares take in part of that weight."]}, "run_times": {"this_property": ["Our DFT code, r²SCAN single point with density of states (12 atoms, 5×5×5 k-mesh, 11×11×11 k-mesh for the density of states): 21 s on 16 vCPUs (Intel Xeon)."]}}